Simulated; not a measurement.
{"formula": "Bi3Te2S", "space_group": "P-3m1", "property": "effective masses", "method": {"name": "HSE06 without phonons, as the bare bands' conductivity masses, averaged over each edge's carriers at 300 K", "program": "dft", "known_error": "Our tests don't cover masses that fail their checks, or that are from a gap under 0.1 eV."}, "notes": ["The remaining notes are on the crystal's structure and ground state.", "The ground state's two gaps alone don't show whether spin–orbit coupling has inverted the bands."], "caution": "The crystal's structure or ground state is in some doubt; see the notes after the results.", "structure": {"cell": {"a": 4.318, "c": 24.027}, "sites": [["Bi", "2c", 0, 0, 0.1036], ["Bi", "2d", "1/3", "2/3", 0.2763], ["Bi", "2d", "1/3", "2/3", 0.5354], ["Te", "2c", 0, 0, 0.3502], ["Te", "2d", "1/3", "2/3", 0.8094], ["S", "2d", "1/3", "2/3", 0.0527]], "relaxed_in": "r²SCAN+rVV10", "starting_structure": "a calculated one from the Materials Project"}, "values": {"electron_mass_mₑ": null, "hole_mass_mₑ": null}, "ground_state": {"method": "r²SCAN+rVV10", "program": "dft", "energy_above_hull_meV_per_atom": 53, "magnetic_order": "none"}, "notes_on_the_results": {"notes": ["The electrons have no masses, since the DFT code finds no gap of 0.05 eV or more in HSE06 with spin–orbit coupling.", "The holes have no masses, since the DFT code finds no gap of 0.05 eV or more in HSE06 with spin–orbit coupling.", "The remaining notes are on the crystal's structure and ground state.", "Another structure of this formula, one built by analogy with a form of Bi₃Te₂Se, in space group P-3m1 too but with its atoms arranged differently, lies 48 meV per atom below the crystal.", "The ground state's bands, in r²SCAN+rVV10, touch or overlap only slightly, and that functional can close a real gap."]}, "run_times": {"this_property": ["HSE06 single point with band energies, 3 runs (12 atoms, 98 k-points, bands at 4 k-points): 2.2 to 5.6 min each on 16 vCPUs, summing to 10 min.", "r²SCAN single point with band energies, 2 runs (12 atoms, 25 k-points, bands at 51 k-points): 9 to 16 s each on 16 vCPUs (AMD EPYC).", "HSE06+SOC single point with band energies, 26 runs (12 atoms, 25 k-points): from 4.8 min (bands at 1 k-point) to 20 min (bands at 8 k-points) on 16 vCPUs (AMD EPYC), summing to 5.1 h.", "Together these used 84 vCPU-hours."]}}